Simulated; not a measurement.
{"formula": "ZrRhAu2", "space_group": "I4/mmm", "property": "electric field gradients and quadrupole couplings", "method": {"name": "r²SCAN", "program": "dft", "known_error": "These runs use's own PAW data, which differ from the ground state's."}, "notes": ["The gradients are for atoms at rest. Vzz is the tensor's principal value of largest size. A coupling is the size of eQVzz/h, for the isotope's tabulated quadrupole moment Q (Stone, IAEA, INDC(NDS)-0833, 2021).", "Spin–orbit coupling is left out, which can move the gradients at and beside Au. In our tests it moved some heavy elements' by next to nothing, and Bi's in Bi₂Se₃ by over half."], "caution": "Some of these results are doubtful; see the notes after them.", "structure": {"cell": {"a": 3.903, "c": 8.92}, "sites": [["Zr", "2a", 0, 0, 0], ["Rh", "2b", 0, 0, 0.5], ["Au", "4d", 0, 0.5, 0.25]], "relaxed_in": "r²SCAN", "starting_structure": "a calculated one from the Alexandria database"}, "values": {"sites": {"Zr": {"Vzz_1e21_V_per_m2": -0.36, "asymmetry": 0.0, "isotope": "91Zr", "quadrupole_coupling_size_MHz": 1.52, "highest_NQR_line_MHz": 0.455}, "Rh": {"Vzz_1e21_V_per_m2": -11.1, "asymmetry": 0.0}, "Au": {"Vzz_1e21_V_per_m2": -6.98, "asymmetry": 0.0, "Vzz_axis": "along c", "isotope": "197Au", "quadrupole_coupling_size_MHz": 92.3, "highest_NQR_line_MHz": 46.2}}}, "ground_state": {"method": "r²SCAN", "program": "dft", "energy_above_hull_meV_per_atom": 5, "magnetic_order": "none"}, "notes_on_the_results": {"notes": ["By Löwdin's projections in the DFT code, Au's d orbitals hold 9.60 electrons, and dxy + dx²−y² − (dxz + dyz)/2 − dz² is 0.00, with z along the axis of Vzz. These counts move charge from anions to cations, so they compare only between sites with like neighbours, and to about 0.03 electron. A positive imbalance makes Vzz more positive, but uneven p orbitals, which aren't counted, often outweigh it.", "The gradient at Au is less sure than the known error says. Those of linear gold(I) were 11 to 38% too small, and those of square-planar gold(III) up to 1.9 mm/s off, most of all where the measured one is near zero.", "At Zr and Rh, a coarser mesh of k-points may change the gradient by up to a quarter, or by 0.04 × 10²¹ V/m² where it is small."]}, "run_times": {"this_property": ["r²SCAN single point with electric field gradients (4 atoms, 16,000 k-points): 1.8 min on 4 vCPUs (Intel Xeon).", "r²SCAN single point with electric field gradients on a coarser k-mesh as a check (4 atoms, 6,561 k-points): 24 s on 4 vCPUs (Intel Xeon).", "r²SCAN single point (4 atoms, 3,200 k-points): 23 s on 4 vCPUs (Intel Xeon).", "Together these used 10 vCPU-minutes."]}}